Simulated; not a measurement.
{"formula": "C12H11Br4NO2", "space_group": "P2_1", "property": "refractive index and optical absorption", "method": {"name": "r²SCAN+rVV10 by independent particles, moved to HSE06's gap, without excitons, local fields, phonons or spin–orbit coupling", "program": "dft", "known_error": "In our tests on three crystals of molecules or rare-gas atoms the refractive index was 6 to 9% too high, partly because their relaxed cells are denser than the measured ones."}, "notes": ["The onsets rest on HSE06's gap, which is too narrow in such crystals, and leave out excitons, which lower a real edge and so take back much of that error, or reverse it. In our two tests, that gap lay 0.3 and 0.4 eV above the measured edge of absorption.", "Coordinates of k are in the reciprocal axes of the conventional cell.", "The remaining notes are on the crystal's structure and ground state.", "In a crystal of molecules, the gap in r²SCAN+rVV10 was typically 35 to 45% narrower than by G₀W₀ in our tests."], "structure": {"cell": {"a": 6.164, "b": 13.247, "c": 9.092, "beta": 106.71}, "sites": [["C", "2a", 0.006, 0, 0.2611], ["C", "2a", 0.1134, 0.3876, 0.3556], ["C", "2a", 0.1967, 0.0581, 0.2246], ["C", "2a", 0.205, 0.2053, 0.359], ["C", "2a", 0.2494, 0.0206, 0.0825], ["C", "2a", 0.2845, 0.3143, 0.3543], ["C", "2a", 0.3202, 0.7733, 0.4581], ["C", "2a", 0.3751, 0.1276, 0.4586], ["C", "2a", 0.3676, 0.7325, 0.3167], ["C", "2a", 0.3928, 0.6645, 0.4513], ["C", "2a", 0.4632, 0.3469, 0.2774], ["C", "2a", 0.4763, 0.8489, 0.5527], ["H", "2a", 0.0216, 0.5237, 0.6308], ["H", "2a", 0.0456, 0.9196, 0.2685], ["H", "2a", 0.0569, 0.2088, 0.4024], ["H", "2a", 0.0962, 0.0164, -0.0139], ["H", "2a", 0.1507, 0.5109, 0.831], ["H", "2a", 0.1429, 0.7864, 0.4489], ["H", "2a", 0.2621, 0.6074, 0.4385], ["H", "2a", 0.2953, 0.0927, 0.5395], ["H", "2a", 0.3224, 0.9451, 0.1036], ["H", "2a", 0.3701, 0.0709, 0.0533], ["H", "2a", 0.4687, 0.9228, 0.4996], ["O", "2a", 0.1427, 0.1637, 0.2093], ["O", "2a", 0.4004, 0.055, 0.3496], ["N", "2a", 0.0192, 0.9468, 0.6338], ["Br", "2a", 0.1197, 0.714, 0.1338], ["Br", "2a", 0.3619, 0.2737, 0.7341], ["Br", "2a", 0.3926, 0.7518, 0.8218], ["Br", "2a", 0.411, 0.4741, 0.171]], "relaxed_in": "r²SCAN+rVV10", "starting_structure": "a measured one from the Crystallography Open Database"}, "values": {"refractive_index_at_long_wavelengths": 1.73, "electronic_permittivity": 2.99, "refractive_index_at_589_nm": 1.75, "refractive_index_at_589_nm_by_polarisation": {"at 30° from c": 1.73, "along b": 1.75, "at 13° from a": 1.78}, "birefringence_at_long_wavelengths": 0.044, "birefringence_at_589_nm": 0.049, "abbe_number": 45, "onset_of_direct_absorption_at_1_per_μm_eV": 5.19, "onset_above_band_gap_eV": 0.12, "onset_of_direct_absorption_at_10_per_μm_eV": 5.94, "direct_absorption_at_589_nm_per_μm": 0, "efficiency_of_an_ideal_solar_cell_0.5_μm_thick_by_direct_absorption_percent": 0.0}, "ground_state": {"method": "r²SCAN+rVV10", "program": "dft", "energy_above_hull_meV_per_atom": 377, "magnetic_order": "none"}, "notes_on_the_results": {"notes": ["Every transition is moved up by 1.16 eV, which makes the least direct gap 5.11 eV, as in HSE06. The band gap in HSE06 is 5.07 eV, and without phonons nothing is absorbed between the two.", "The transition across r²SCAN+rVV10's least direct gap, at a point near k = (0.48, 0, −0.1), is weak: its Kane energy 2|p|²/m is 0.07 eV, as a mean over polarisations. That is summed over the 2 transitions within about 0.03 eV of the lowest. The first transition at that point whose mean Kane energy is 1 eV or more lies 2.20 eV higher.", "Some polarisation reaches 1 per μm at 5.14 eV, and at 5.27 eV all of them do, a spread of 0.13 eV. The first polarisation lies along b and the last nearly perpendicular to the ab plane, 90° apart. In between, the strongest absorption falls back to 1.8 per μm, at 5.26 eV.", "Up to 12 eV, the mean ε₂, smoothed by 0.1 eV, has peaks of 3.9 at 9.6 eV and 3.6 at 10.8 eV."]}, "run_times": {"this_property": ["HSE06 single point with band energies (60 atoms, 8 k-points, bands at 7 k-points): 68 s on 32 vCPUs (Intel Xeon).", "r²SCAN+rVV10 single point with independent-particle optics (60 atoms, 36 k-points, 18-point k-mesh for the optics, 265 bands, k·p interpolation between the k-points): 1.7 min on 16 vCPUs (Intel Xeon).", "r²SCAN+rVV10 single point with independent-particle optics (60 atoms, 36 k-points, 1 k-point for the optics, 96 empty bands): 95 s on 16 vCPUs (Intel Xeon).", "Together these used 89 vCPU-minutes."]}}